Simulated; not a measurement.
{"material": "amorphous Ta₇₉Ti₁₁Lu₁₀ oxide", "family": "amorphous high-κ oxides", "design": {"base": "Ta", "second": "Ti", "second_percent": 11, "third": "Lu", "third_percent": 10, "fourth": null, "fourth_percent": 0, "nitrogen": 0}, "nominal_atomic_percent": {"Lu": 2.99, "O": 70.1, "Ta": 23.62, "Ti": 3.29}, "method": "One cell of this glass, which learned potentials quenched from the melt and DFT then relaxed. One cell's values scatter about the glass's. Springs kept the hot anions from pairing. So fast a quench leaves more disorder than a real glass has, and the composition may really crystallise or unmix. VASP then calculated the cells in r²SCAN+rVV10 at one k-point, without spin. A cell counts as relaxed if no force is over 0.15 eV/Å. A learned potential proposes how the ions follow a strain or a field, and directions in which it slides are pinned. That can leave one cell's modulus a fifth too high. The moduli are Voigt's averages, an upper bound. Neighbours are counted within 1.32 times the cation's usual distance to its three nearest anions, and their means are over the cations. The mean bond length averages each kind of bond's median. The formation energy is from the elements' crystals and molecules, whose runs had their own cutoff and k-meshes, with no correction. The electrons' responses are plain r²SCAN's. The spectrum is of independent electrons on a finer mesh, with the empty bands raised by HSE06's shift. Tauc's line is fitted where α is 30,000 to 200,000 per cm, and no gap is given where it ends well below the cells' lowest transitions. The index is at 633 nm, from ε∞ in a finite field, with that spectrum's dispersion.", "check_against_measurements": {"summary": "Against measurements on dense films and bulk glasses of oxides and oxynitrides, this method's mean error, and its root-mean-square error in a change, were: density 1% low and 5% (45 cases); Young's modulus 18% low and 21% (29 cases); index 1% high and 3% (34 cases); dielectric constant κ 3% low and 37% (76 cases); Tauc gap 13% low and 23% (31 cases, and 1 with no value). Over amorphous materials of all sorts, they were 1% high and 2% for 50 bond lengths, and 1% high and 13% for 53 coordination numbers. No formation energy or thermal conductivity was compared.", "properties": {"density": {"bar": "met", "least_change_taken_as_resolved": "12%"}, "Young's modulus": {"bar": "missed, with an error in a change of 21% (23% among films), against a bar of 11% and 64% for predicting no change", "least_change_taken_as_resolved": "26%"}, "refractive index": {"bar": "missed, with an error in a change of 4.1% among films, against a bar of 3.5% and 19% for predicting no change", "least_change_taken_as_resolved": "7%"}, "dielectric constant κ": {"bar": "missed, with an error in a change of 37% (45% among films), against a bar of 15% and 90% for predicting no change", "least_change_taken_as_resolved": "57%"}, "Tauc gap": {"bar": "missed, with an error in a change of 23%, against a bar of 9% and 39% for predicting no change", "least_change_taken_as_resolved": "26%"}, "mean bond length": {"bar": "missed, with an error in a change of 2.7% among films, against a bar of 2% and 22% for predicting no change", "least_change_taken_as_resolved": "4%"}, "mean coordination number": {"bar": "missed, with an error in a change of 13% (15% among films), against a bar of 10% and 69% for predicting no change", "least_change_taken_as_resolved": "17%"}}}, "atoms_in_the_cell": {"Lu": 3, "O": 68, "Ta": 23, "Ti": 3}, "density_g_per_cm3": 7.486, "youngs_modulus_gpa": 101.08, "mean_coordination": 5.69, "mean_bond_length_angstrom": 1.993, "formation_energy_ev_per_atom": -3.116, "static_dielectric_constant": 19.376, "refractive_index": 2.121, "tauc_gap_ev": 4.594, "bulk_modulus_gpa": 75.407, "shear_modulus_gpa": 39.59, "electronic_dielectric_constant": 4.314, "hse06_gap_between_levels_at_gamma_ev": 4.571, "failures": [], "structure_from_the_learned_potential": {"cubic_cell_side_angstrom": 11.002, "positions_angstrom": {"Lu": [[1.72, 9.063, 10.886], [1.476, 1.764, 3.14], [5.263, 4.654, 10.458]], "O": [[8.295, 0.381, 4.575], [4.544, 7.966, 4.018], [2.23, 10.93, 6.667], [4.597, 5.52, 5.058], [9.755, 2.54, 10.64], [5.668, 3.789, 8.062], [7.209, 5.633, 5.562], [2.984, 8.271, 7.011], [9.719, 4.773, 5.824], [1.9, 2.309, 7.561], [6.457, 10.139, 3.148], [7.829, 2.676, 6.175], [2.492, 0.062, 10.638], [0.398, 0.975, 9.284], [7.92, 10.336, 6.71], [6.8, 3.822, 1.173], [0.487, 5.904, 0.526], [2.052, 7.308, 9.784], [1.27, 3.831, 10.326], [3.469, 4.726, 9.102], [3.253, 10.276, 4.16], [1.225, 3.75, 4.622], [8.521, 1.711, 2.068], [0.467, 3.233, 1.998], [10.728, 8.617, 0.238], [6.348, 8.742, 1.025], [3.257, 1.878, 4.592], [10.587, 10.29, 6.473], [0.523, 4.872, 7.669], [7.055, 2.769, 9.933], [3.7, 3.879, 3.089], [2.304, 6.48, 3.892], [3.432, 1.912, 9.339], [0.193, 0.411, 1.969], [6.289, 3.469, 4.13], [9.003, 9.588, 2.62], [9.16, 5.065, 0.525], [8.67, 1.455, 8.154], [0.187, 7.393, 6.919], [8.267, 0.406, 10.902], [9.529, 10.076, 8.989], [6.477, 9.287, 8.832], [8.256, 7.913, 9.968], [7.224, 8.444, 4.661], [5.189, 10.004, 6.219], [2.88, 4.233, 6.416], [8.648, 7.242, 1.575], [3.293, 1.307, 2.049], [6.701, 6.613, 2.989], [1.293, 9.666, 8.63], [5.649, 0.619, 10.928], [1.286, 8.823, 4.867], [4.36, 3.067, 0.356], [4.816, 7.612, 9.481], [5.569, 0.934, 4.698], [3.628, 5.691, 0.549], [5.912, 1.587, 2.12], [8.631, 7.466, 7.271], [5.66, 7.53, 6.752], [4.449, 1.72, 6.941], [10.491, 2.225, 6.601], [6.581, 6.2, 0.137], [2.382, 8.688, 1.892], [3.841, 10.29, 8.614], [10.574, 1.063, 4.384], [10.153, 6.355, 9.262], [8.484, 4.615, 8.172], [8.618, 4.548, 3.173]], "Ta": [[0.825, 3.496, 6.489], [2.727, 8.465, 3.654], [7.498, 3.11, 8.092], [9.445, 0.668, 6.139], [4.95, 2.341, 3.473], [1.18, 8.964, 6.79], [10.804, 3.887, 0.45], [9.851, 7.062, 0.012], [3.828, 0.322, 5.639], [8.235, 9.089, 8.171], [5.833, 6.967, 5.018], [7.389, 8.553, 2.637], [7.646, 5.389, 1.715], [7.143, 1.75, 0.61], [9.584, 0.389, 2.838], [2.102, 0.499, 8.671], [3.936, 1.299, 0.263], [9.905, 6.013, 7.428], [8.029, 4.168, 4.926], [3.761, 3.206, 7.844], [4.607, 8.756, 7.943], [2.936, 4.856, 4.466], [2.243, 5.603, 10.411]], "Ti": [[6.418, 7.935, 10.437], [9.594, 0.899, 9.676], [6.702, 10.378, 4.941]]}}, "structure_relaxed_by_dft": {"cubic_cell_side_angstrom": 10.95, "positions_angstrom": {"Lu": [[1.757, 9.015, 10.789], [1.465, 1.751, 3.166], [5.25, 4.638, 10.363]], "O": [[8.254, 0.333, 4.537], [4.541, 7.92, 4.098], [2.174, 10.919, 6.621], [4.63, 5.431, 5.045], [9.58, 2.54, 10.605], [5.622, 3.806, 7.964], [7.287, 5.572, 5.533], [2.959, 8.247, 6.965], [9.819, 4.624, 5.817], [1.873, 2.34, 7.494], [6.357, 10.068, 3.166], [7.853, 2.593, 6.121], [2.473, 0.108, 10.599], [0.375, 1.031, 9.269], [7.835, 10.305, 6.697], [6.786, 3.793, 1.175], [0.475, 5.857, 0.521], [1.996, 7.248, 9.655], [1.224, 3.778, 10.241], [3.447, 4.71, 9.027], [3.261, 10.259, 4.153], [1.235, 3.696, 4.548], [8.537, 1.789, 2.1], [0.442, 3.183, 1.973], [10.713, 8.58, 0.255], [6.249, 8.696, 1.043], [3.265, 1.902, 4.589], [10.496, 10.205, 6.443], [0.54, 4.873, 7.702], [6.984, 2.773, 9.86], [3.751, 3.869, 3.038], [2.323, 6.457, 3.873], [3.405, 1.942, 9.287], [0.226, 0.374, 1.998], [6.323, 3.434, 4.057], [8.921, 9.547, 2.592], [9.102, 5.069, 0.495], [8.572, 1.412, 8.144], [0.174, 7.348, 6.859], [8.282, 0.35, 10.944], [9.5, 10.02, 8.954], [6.42, 9.251, 8.799], [8.209, 7.904, 9.929], [7.214, 8.39, 4.669], [5.163, 9.946, 6.217], [2.797, 4.279, 6.366], [8.588, 7.218, 1.579], [3.391, 1.322, 2.088], [6.644, 6.567, 2.991], [1.266, 9.654, 8.585], [5.655, 0.65, 10.812], [1.268, 8.809, 4.814], [4.349, 3.07, 0.381], [4.746, 7.59, 9.477], [5.549, 0.94, 4.683], [3.586, 5.673, 0.518], [5.995, 1.51, 2.11], [8.588, 7.433, 7.227], [5.643, 7.44, 6.789], [4.461, 1.718, 6.931], [10.464, 2.151, 6.664], [6.556, 6.176, 0.132], [2.458, 8.654, 1.864], [3.795, 10.275, 8.569], [10.5, 1.099, 4.389], [10.076, 6.332, 9.213], [8.438, 4.579, 8.096], [8.67, 4.576, 3.142]], "Ta": [[0.712, 3.546, 6.408], [2.748, 8.451, 3.646], [7.425, 3.081, 8.022], [9.365, 0.672, 6.132], [4.904, 2.268, 3.385], [1.135, 8.937, 6.74], [10.718, 3.856, 0.436], [9.789, 7.046, 0.015], [3.823, 0.346, 5.666], [8.186, 9.037, 8.147], [5.848, 6.888, 5.047], [7.322, 8.509, 2.645], [7.607, 5.372, 1.718], [7.178, 1.768, 0.604], [9.535, 0.394, 2.826], [2.064, 0.546, 8.61], [3.952, 1.3, 0.232], [9.851, 5.956, 7.388], [7.989, 4.064, 4.824], [3.687, 3.231, 7.767], [4.562, 8.72, 7.912], [2.944, 4.821, 4.42], [2.193, 5.561, 10.33]], "Ti": [[6.352, 7.916, 10.401], [9.54, 0.869, 9.646], [6.658, 10.311, 4.947]]}}, "run_times": ["melt and quench on the learned potential PET-MAD-S 1.6 (with VASP's single points, to correct its pressure), 6 runs (97 to 100 atoms): 9,171 to 11,998 s each on 4 vCPUs (AMD EPYC).", "r²SCAN+rVV10 relaxation in VASP, 6 runs (97 to 100 atoms): 1,970 to 5,581 s each on 16 vCPUs (AMD EPYC).", "r²SCAN response to a field in VASP, 4 runs (97 to 100 atoms): 1,741 to 3,343 s each on 16 vCPUs (AMD EPYC).", "r²SCAN response to a field in VASP (again, by damped steps, as the Born charges had missed their sum rule) (97 atoms): 2,294 s on 16 vCPUs (Intel Xeon).", "r²SCAN+rVV10 force constants in VASP, 4 runs (97 to 100 atoms): 883 to 1,769 s each on 16 vCPUs (AMD EPYC, Intel Xeon).", "r²SCAN+rVV10 elastic constants in VASP, with no result: 3,223 s on 16 vCPUs (AMD EPYC).", "HSE06 levels in VASP, 4 runs (97 to 100 atoms): 351 to 550 s each on 16 vCPUs (AMD EPYC).", "r²SCAN optical spectrum in VASP, 4 runs (97 to 100 atoms): 695 to 1,198 s each on 16 vCPUs (AMD EPYC, Intel Xeon).", "r²SCAN+rVV10 elastic constants in VASP, 5 runs (97 to 100 atoms): 1,151 to 2,233 s each on 16 vCPUs (AMD EPYC)."]}